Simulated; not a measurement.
{"formula": "Zr2CAs", "space_group": "P6_3/mmc", "property": "optical response and colour of a metal", "method": {"name": "r²SCAN", "program": "dft", "known_error": "In our tests on 21 metals, its reflectance near 633 nm missed the measured one by 4 percentage points in the median, but by 19 to 28 in copper, TiN and AuAl₂, and in an earlier test by 38 in VN."}, "notes": ["The spectrum is that of independent particles, without local fields or spin–orbit coupling. The free electrons' damping isn't calculated, but taken as 0.1 eV. The transitions between bands are smeared by 0.1 eV, and their lifetimes, which would smooth peaks and dips, are left out.", "A reflectance is a flat surface's at normal incidence, and the colour is that of its mirror reflection in daylight. They and ε are means over polarisations. The film is free-standing and has that mean ε, and the sunlight is AM1.5G. The sphere is far smaller than the wavelength, and a value for a range is a mean over photon energy. The dip is the lowest clear local minimum from 390 to 750 nm, and its place is only rough.", "The lowest plasmon is taken as the first energy at which ε₁ rises through zero with an ε₂ under 2, or under 5 if that zero is sharp. The strongest peak of energy loss can lie far higher. Over 8 eV ε₁ often grazes zero, so the plasmon can be many eV wide, and another zero could have counted. Its energy hasn't been tested against measurement."], "structure": {"cell": {"a": 3.492, "c": 12.504}, "sites": [["Zr", "4f", "1/3", "2/3", 0.6008], ["C", "2a", 0, 0, 0], ["As", "2c", "1/3", "2/3", 0.25]], "relaxed_in": "r²SCAN", "starting_structure": "a calculated one, made by putting other elements into a structure from the Materials Project or the Crystallography Open Database and relaxing it with the learned potential PET-OMat"}, "values": {"unscreened_plasma_energy_of_free_electrons_eV": 4.19, "least_unscreened_plasma_energy_over_polarisations_eV": 2.51, "polarisation_of_plasmon_and_onset": "across c", "lowest_plasmon_eV": 19.23, "interband_onset_eV": null, "reflectance_percent": {"450 nm": 41, "550 nm": 39, "633 nm": 42, "650 nm": 42}, "permittivity_at_633_nm": {"ε1": 7.9, "ε2": 14}, "dip_in_reflectance": {"wavelength_nm": 540, "reflectance_percent": 39}, "interband_ε2": {"0.5 eV": 14, "0.75 eV": 7.7, "1 eV": 9.8, "1.25 eV": 9.3, "1.5 eV": 13, "2 eV": 14, "3 eV": 14, "5 eV": 9.1}, "colour_CIELAB": {"L*": 70, "a*": 2, "b*": -1, "C*": 2}, "sunlight_absorbed_by_an_opaque_piece_percent": 53, "daylight_through_a_10_nm_film_percent": 31, "width_of_hyperbolic_range_eV": 0.38, "absorption_of_a_small_sphere_in_water_um2_per_um3": {"400 to 700 nm": 12, "700 to 1350 nm": 7.8}, "mean_interband_ε2_from_800_to_2500_nm": 9.8}, "ground_state": {"method": "r²SCAN", "program": "dft", "energy_above_hull_meV_per_atom": 29, "magnetic_order": "none"}, "notes_on_the_results": {"notes": ["The free electrons' plasma energy is 4.19 eV (4.8 across c and 2.5 along c). The plasmon is given for light polarised across c, where the crystal conducts best. That polarisation's ε₁ first rises through zero at 1.30 eV, but with an ε₂ of 9.2 that is too damped to count as a plasmon. The lowest zero that is sharp, or has little loss, is the plasmon at 19.23 eV.", "Up to 8 eV, the mean ε₂ of the transitions between bands has a local peak of 17 at 3.3 eV. For light polarised across c, the ε₂ of the transitions between bands is already over 1 at 0.3 eV, the lowest energy that is looked at, so no onset is given. A clear window, in which it stays under 1 just above the plasmon, is looked for only where the plasmon lies under 5 eV.", "At 633 nm, by axis, ε is 4.1 + 10i across c and 16 + 21i along c. Depending on the polarisation, it reflects 37% across c and 50% along c, a contrast of 12 points by the unrounded values.", "Between 0.5 and 5 eV, a small sphere of it in water absorbs with its most prominent peak at 1.24 eV, where its cross-section for each volume is 9.9 μm² per μm³ and ε is −1.8 + 9.2i for the polarisation that absorbs most. By 5 eV that cross-section has risen further, to 50. The sphere's plasmon needs ε₁ near −3.5 and a small ε₂.", "From 0.57 eV to 0.95 eV the crystal is hyperbolic: ε₁ is negative for one polarisation and positive for another, and in both larger in size than ε₂. The loss matters least at 0.64 eV, where ε is −47 + 20i across c and 11 + 4.7i along c. Its lower end is set by the positive ε₁, and just beyond it ε is 5.1 + 5.6i along c. Its upper end is set by the negative ε₁, and just beyond it ε is −12 + 12i across c."]}, "run_times": {"this_property": ["r²SCAN single point with independent-particle optics (8 atoms, 588 k-points, 104 bands, k·p interpolation between the k-points): 61 s on 4 vCPUs (AMD EPYC)."]}}